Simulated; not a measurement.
{"formula": "GdNiIn2", "space_group": "Cmcm", "property": "magnetic moments under pressure", "method": {"name": "r²SCAN, from cells of slightly less and more volume with the shape and atoms relaxed, at 0 K", "program": "dft", "known_error": "In our tests of r²SCAN on three strongly magnetic metals, the net moment's fall with pressure was within 12% of the measured one in two of them, but three times too small in YFe₂, and in 29 crystals whose d ln m/d ln V was 1 or more, another meta-GGA found no magnetic order in half, and typically differed by a factor of two in the rest."}, "notes": ["The remaining notes are on the crystal's structure and ground state.", "r²SCAN can choose the wrong magnetic order in a metal."], "values": {"log_moment_slope_with_log_volume": 0.04, "hydrostatic_bulk_modulus_GPa": 84.9}, "structure": {"cell": {"a": 4.352, "b": 10.448, "c": 7.348}, "sites": [["Gd", "4c", 0, 0.0662, 0.25], ["Ni", "4c", 0, 0.7873, 0.25], ["In", "8f", 0, 0.3543, 0.0504]], "relaxed_in": "r²SCAN", "starting_structure": "a calculated one from the Open Quantum Materials Database"}, "ground_state": {"method": "r²SCAN", "program": "dft", "energy_above_hull_meV_per_atom": 0, "magnetic_order": "ferromagnetic"}, "notes_on_the_results": {"notes": ["With 2% less and more volume (steps of 0.02 in ln V), and the shape and atoms relaxed, in the same magnetic order, the pressure changes by +1.78 and −1.62 GPa, which is a bulk modulus of 84.9 GPa. Each 1% of volume changes a by 0.24%, b by 0.44% and c by 0.31%.", "The integral of the spin density's size, which is 1.93 μB per atom, changes by −0.06% when squeezed and by +0.09% when stretched, so d ln m/d ln V is 0.04. The net moment changes by +0.009 and −0.008 μB per formula unit."]}, "run_times": {"this_property": ["r²SCAN relaxation in a fixed cell, 8 runs (8 atoms, 540 k-points, spin-polarised): from 24 s (2 steps) to 49 s (4 steps) on 16 vCPUs (AMD EPYC), summing to 4.8 min."]}}